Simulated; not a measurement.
{"property": "capture of carriers at a defect's level", "host": "rutile GeO₂", "formula": "GeO2", "space_group": "P4_2/mnm", "defect": "W on a site of Ge", "symbol": "W_Ge", "level": "(+1/0)", "series": ["Capture at the levels of W_Ge in rutile GeO₂", "Capture at the (+1/0) level of W_Ge in rutile GeO₂, alone and with a neighbouring defect", "Capture at the (+1/0) level of defects on a site of Ge in rutile GeO₂", "Capture at the (+1/0) level of W on a cation's site, in several hosts"], "method": "Every value is calculated by DFT, and not measured, in our plane-wave PAW DFT code. Each is under its method's name: the screened hybrid HSE06; DD-r²SCAN, which is r²SCAN with a share of 1/ε∞ = 0.249 of unscreened exact exchange; the middle-range hybrid HISS; or plain r²SCAN, whose gap is too narrow. The cell has 144 sites, on r²SCAN's lattice, with one mean-value k-point and smooth cutoffs centred on 510 eV (HSE06 and HISS) and 540 eV (DD-r²SCAN and r²SCAN). Each charge's start came from a search of many sites, shapes and spins in r²SCAN and HSE06. HSE06 relaxed those starts. To find two states that a downhill path joins, one charge's structure is then given the other charge and relaxed. Each method relaxed both states at those spins, and followed each along the line through the minima, with closed shells kept unpolarised. Lower electronic states were searched for at both minima's structures, and not at the other points. The points take a looser SCF tolerance than the default, which moved a test's energy by under 0.2 meV. Where the carrier leaves its orbital on the defect, the difference of the two curves is extended as a straight line. Levels have Kumagai and Oba's correction (Phys. Rev. B 89, 195205), and count from that method's own band edges. The ions beyond the cell are added, as a second vibration that a point charge displaces, to the relaxation energies, Huang–Rhys factors, light, barriers and cross-sections. Cross-sections follow Alkauskas, Yan and Van de Walle (Phys. Rev. B 90, 075202), on each method's anharmonic curves. All take HSE06's electron–phonon coupling with the bands within 26 meV of the edge, uncorrected for the cell's charge, and a point charge's Sommerfeld factor at HSE06's harmonic mean mass. That analysis is by our own code. There is no spin–orbit coupling, dispersion term, vibrational entropy or narrowing of the gap by vibrations.", "lab_check": {"result": "This kind missed most of the marks that were set before it was compared with measurements. Only its levels passed. The figures are HSE06's, mostly for Si, Ge and GaN, and no gate oxide or silicon nitride was checked.", "levels": "Passed in HSE06 and DD-r²SCAN, and missed in the other two. 55 of 57 were found, and missed by 0.13 eV on average (10% of the gap), and by up to 0.67. DD-r²SCAN's missed by 0.13, HISS's by 0.18 and r²SCAN's by 0.28. Differences within a host missed by 0.14 eV, which is 90% of their mean size, though those over 0.2 eV had the right sign in 93% of pairs. The only three in oxides (Ga₂O₃ and ZnO) were all about 0.4 eV too shallow (34 to 71% of their depth). HSE06's gaps of GaN and AlN are 8% too narrow, and the other hybrids' 5 to 16% too wide. Oxides' gaps may be further off.", "relaxation_energies": "Missed. 20 were too large by 0.17 eV on average (53% of the measured mean), as an offset and not a factor, and the other hybrids' were larger still. In GaN about 0.07 eV of that comes from how the measured ones are defined. Changes within a host were good to 28%, and those over 0.1 eV had the right sign in 96% of pairs. Ten phonon energies were 37% too low, largely as they leave out the ions beyond the cell.", "light": "Missed. All 16 energies were too low, by 0.45 eV on average (17%; DD-r²SCAN's missed by 12% and HISS's by 11%) and by up to 1.3 in ZnO, though changes over 0.2 eV within a host all had the right sign. Ten widths in GaN were within 11% on average, but their order was unreliable.", "cross_sections": "Missed badly. 30 of 44 got a value. The 16 that release under three times their relaxation energy were off by a median factor of 10, and by up to 10⁵. The other 14 were off by a median factor of about 6,000, and by up to 10¹⁰ or more, nearly all too low, as were all 7 at attractive centres.", "barriers": "Missed. The cross-sections' own had a value for only 11, which missed by 0.02 eV on average, or as much as their size. Of the 16 classical barriers on the curves, 8 were under 0.1 eV, and the rest were 0.12 to 2.3 eV. So a high barrier or a small cross-section here doesn't show that the real capture is slow."}, "known_error": "A random sample, of 69 levels of 25 defects, was repeated in HSE06 in a cell about twice as large, at one k-point. In gaps over 2 eV the levels moved by 0.3% of the gap on average, the relaxation energies by 1.5% of their mean and the barriers by 5% of theirs. In narrower gaps those were 1.3%, 7% and 27%, the last mostly in a few cases. Cross-sections typically moved under twofold, but at worst by over 10⁵ (in Ge). By the later, fuller set of those repeats, about one in nine distances between the minima, and one in seven Huang–Rhys factors, moved by 10% or more. Searching 26 crossings in all coordinates changed their barriers by about 20% of their mean, and lowered 5 by over 0.1 eV. In a small cell, VASP's HSE06 repeated 172 sums of the two relaxation energies to 0.3% of their mean in the wider gaps, and to 0.5% in the narrower. In one more it ended in another electronic state, and was 55% higher. A barrier that rests on an extended curve is rough. Searching 47 defects again, with three times the random moves, found a state that was over 0.1 eV lower at 5 of their 154 stable charges (3%), all in oxides.", "definitions": "Q is the mass-weighted distance along the straight line from the higher charge's minimum (x = 0) to the lower's (x = 1). A charge's relaxation energy is its energy at the other's structure above its own minimum. Its phonon energy is from the cell's curvature along Q about that minimum, and its Huang–Rhys factor counts the phonons in its relaxation. A barrier on the curves is the least classical energy at which the two states meet, with the carrier at its band's edge. Tunnelling or a crossing off the line can make a real activation energy far lower, and a repulsive centre's field adds to it. Marcus's is (released − λ)²/4λ, for the mean relaxation energy λ, where the two are within twofold. A capture is inverted if it releases more than the final charge's relaxation energy. Light's energies are vertical ones, between the level and that band's edge. They're given where they lie in the gap and both charges keep the carrier on the defect, and don't show that it glows. A width is at half height, for a Gaussian. It takes one vibration along the line for all those in the cell, and so is narrower than they would give wherever soft and stiff ones both take part. A cross-section is for direct capture by many phonons alone, into one final structure, and is the coefficient over √(3kT/m), with the density-of-states mass. It leaves out capture through excited or hydrogen-like states, other vibrations, Auger capture and light, so a real one can be far larger. The carrier is taken to be in its band, though many oxides trap holes by themselves. A host's atom between the sites, with an empty site beside it, has sometimes just swung aside by about 1 Å, with its bonds whole. A small v is a vacancy.", "notes_with_values_in_HSE06_unless_they_name_another_method": ["Some of these results are doubtful; see the notes after them."], "band_gap_eV": {"HSE06": 3.77, "DD-r²SCAN": 5.0, "HISS": 5.04, "r²SCAN": 2.5}, "level_above_valence_band_eV": {"HSE06": 3.37, "DD-r²SCAN": 3.82, "HISS": 3.85, "r²SCAN": 2.61}, "distance_between_the_minima_u½Å": {"HSE06": 0.85, "DD-r²SCAN": 0.87, "HISS": 0.88, "r²SCAN": 0.81}, "longest_move_of_an_atom_Å": {"HSE06": 0.05, "DD-r²SCAN": 0.05, "HISS": 0.05, "r²SCAN": 0.05}, "part_of_each_relaxation_energy_from_ions_beyond_the_cell_eV": 0.32, "states": [{"charge": 1, "net_spin_μB": 1, "structure_in_HSE06": "One W lies on a 6-fold site of Ge, with 6 O at 1.93 to 1.94 Å.", "relaxation_energy_eV": {"HSE06": 0.85, "DD-r²SCAN": 0.91, "HISS": 0.94, "r²SCAN": 0.78}, "phonon_energy_meV": {"HSE06": 79, "DD-r²SCAN": 81, "HISS": 82, "r²SCAN": 77}, "Huang_Rhys_factor": {"HSE06": 10.0, "DD-r²SCAN": 11.0, "HISS": 11.0, "r²SCAN": 9.6}}, {"charge": 0, "net_spin_μB": 2, "structure_in_HSE06": "One W lies on a 6-fold site of Ge, with 6 O at 1.97 to 2.00 Å.", "relaxation_is_a_rough_one_from_an_extended_curve_in": "r²SCAN", "relaxation_energy_eV": {"HSE06": 0.83, "DD-r²SCAN": 0.89, "HISS": 0.93, "r²SCAN": 0.69}, "phonon_energy_meV": {"HSE06": 77, "DD-r²SCAN": 80, "HISS": 81, "r²SCAN": 75}, "Huang_Rhys_factor": {"HSE06": 10.0, "DD-r²SCAN": 11.0, "HISS": 11.0, "r²SCAN": 8.5}}], "electron_capture": {"reaction": "W_Ge(+1) + e⁻ → W_Ge(0)", "centre": "attractive", "energy_released_eV": {"HSE06": 0.4, "DD-r²SCAN": 1.18, "HISS": 1.19, "r²SCAN": -0.11}, "barrier_on_the_curves_eV": {"HSE06": 0.06, "DD-r²SCAN": 0.02, "HISS": 0.02}, "Marcus's_barrier_eV": {"HSE06": 0.06, "DD-r²SCAN": 0.02, "HISS": 0.02, "r²SCAN": 0.24}, "emitted_light_eV": {"DD-r²SCAN": 0.28, "HISS": 0.26}, "absorbed_light_that_frees_the_carrier_eV": {"HSE06": 1.25, "DD-r²SCAN": 2.08, "HISS": 2.13, "r²SCAN": 0.68}, "doubts_on_the_cross_section": "The coupling along the line is very weak, as it is where symmetry forbids it, so other vibrations, or a band just past the edge, may carry the capture. With the coupling at W_Ge(+1) instead, HSE06 gives 5.9e-21 cm². An attractive centre often captures much faster through its hydrogen-like states.", "direct_multiphonon_cross_section_at_300_K_cm²": {"HSE06": 3.5e-19, "DD-r²SCAN": 1.6e-18, "HISS": 1.7e-18, "r²SCAN": 2.3e-22}, "its_range_among_the_hybrids_in_decades": 0.7, "in_HSE06": {"coupling_eV_per_u½Å": 0.0007, "coupling_taken_at": "W_Ge(0)", "Sommerfeld_factor_at_300_K": 6.5, "coefficient_at_300_K_cm³_per_s": 7.9e-12, "cross_section_cm²": {"150 K": 6.6e-19, "450 K": 2.6e-19}, "its_activation_energy_near_300_K_eV": -0.02}}, "hole_capture": {"reaction": "W_Ge(0) + h⁺ → W_Ge(+1)", "centre": "neutral", "energy_released_eV": {"HSE06": 3.37, "DD-r²SCAN": 3.82, "HISS": 3.85, "r²SCAN": 2.61}, "Marcus's_barrier_eV": {"HSE06": 1.9, "DD-r²SCAN": 2.37, "HISS": 2.27, "r²SCAN": 1.19}, "emitted_light_eV": {"HSE06": 2.52, "DD-r²SCAN": 2.92, "HISS": 2.91, "r²SCAN": 1.83}, "its_width_at_0_K_eV": {"HSE06": 0.63, "DD-r²SCAN": 0.65, "HISS": 0.66, "r²SCAN": 0.6}, "absorbed_light_that_frees_the_carrier_eV": {"DD-r²SCAN": 4.72, "HISS": 4.78}, "doubts_on_the_cross_section": "In HSE06 the capture releases over three times its relaxation energy, where one vibration gives far too little, and other routes usually take over. The coupling along the line is very weak, as it is where symmetry forbids it, so other vibrations, or a band just past the edge, may carry the capture.", "direct_multiphonon_cross_section_at_300_K_cm²": {"HSE06": "under 1e-24", "DD-r²SCAN": "under 1e-24", "HISS": "under 1e-24", "r²SCAN": 1.4e-24}, "in_HSE06": {"coupling_eV_per_u½Å": 0.0013, "coupling_taken_at": "W_Ge(+1)", "Sommerfeld_factor_at_300_K": 1.0}}, "agreement_between_methods": {"the_level_lies": {"in the gap's upper half": "HSE06, DD-r²SCAN and HISS", "outside the gap": "r²SCAN"}, "the_lower_barrier_on_the_curves_is": {"the electron's": "HSE06, DD-r²SCAN, HISS and r²SCAN"}, "the_electron's_capture_is": {"not inverted": "HSE06 and r²SCAN", "inverted": "DD-r²SCAN and HISS"}, "the_hole's_capture_is": {"inverted": "HSE06, DD-r²SCAN, HISS and r²SCAN"}, "range_of_λ_among_the_hybrids_as_percent_of_its_mean": 10}, "atoms_in_HSE06": {"orbital_that_takes_the_carrier": "By Löwdin's projections at x = 0.5 and one k-point, which can make like atoms differ, it has 66% on W1 (mostly d), and 1% on the half of the atoms that is furthest from the defect.", "bonds_and_near_distances_that_change_most_Å_from_+1_to_0": ["Ge4–O4 1.937 → 1.882", "Ge3–O5 1.937 → 1.882", "Ge2–O6 1.937 → 1.883", "Ge1–O3 1.937 → 1.883", "O4–W1 1.944 → 1.997", "O5–W1 1.945 → 1.997"], "columns": "atom | place at x = 0, in Å from the defect's middle | move to x = 1, in Å | moments at x = 0 and 1, in μB | Bader charges likewise", "nearest_atoms": ["W1 | 0.00 0.00 0.00 | 0.00 0.00 0.00 | 0.77 1.48 | 2.96 2.58", "O1 | 1.36 -1.36 0.00 | 0.03 -0.03 0.00 | 0.00 0.02 | -1.27 -1.29", "O2 | -1.36 1.36 0.00 | -0.03 0.03 0.00 | 0.00 0.02 | -1.27 -1.29", "O3 | -0.86 -0.86 -1.51 | -0.02 -0.02 -0.04 | 0.02 0.06 | -1.26 -1.30", "O4 | 0.86 0.86 -1.51 | 0.02 0.02 -0.04 | 0.02 0.06 | -1.26 -1.31", "O5 | -0.86 -0.86 1.51 | -0.02 -0.02 0.04 | 0.02 0.06 | -1.26 -1.31", "O6 | 0.86 0.86 1.51 | 0.02 0.02 0.04 | 0.02 0.06 | -1.26 -1.30", "Ge1 | -2.23 -2.23 -1.45 | 0.02 0.02 -0.01 | 0.01 0.01 | 2.63 2.63", "Ge2 | 2.23 2.23 1.45 | -0.02 -0.02 0.01 | 0.01 0.01 | 2.63 2.63", "Ge3 | -2.23 -2.23 1.45 | 0.02 0.02 0.01 | 0.01 0.01 | 2.63 2.63", "Ge4 | 2.23 2.23 -1.45 | -0.02 -0.02 -0.01 | 0.01 0.01 | 2.63 2.63"]}, "curves_in_HSE06": {"columns": "x | Q in u½Å | the cell's energy in eV above its own minimum, of W_Ge(+1) | of W_Ge(0). Brackets mark a point that the curve leaves out, as one charge's electrons are changing their state there or before it, and a dash one that wasn't obtained.", "points": ["-2.17 | -1.84 | 2.604 | –", "-1.60 | -1.36 | 1.403 | –", "-1.05 | -0.89 | 0.603 | –", "-0.51 | -0.43 | 0.142 | (1.023)", "0.00 | 0.00 | 0.000 | 0.511", "0.25 | 0.21 | 0.033 | 0.288", "0.50 | 0.42 | 0.133 | 0.128", "0.75 | 0.64 | 0.298 | 0.032", "1.00 | 0.85 | 0.529 | 0.000", "1.52 | 1.29 | 1.219 | 0.141", "2.08 | 1.76 | 2.259 | 0.601", "2.64 | 2.24 | 3.637 | 1.401", "3.24 | 2.74 | 5.420 | 2.601"]}, "host_crystal": {"primitive_cell_Å": ["0.0000 0.0000 2.8701", "4.4116 0.0000 0.0000", "0.0000 4.4116 0.0000"], "supercell_matrix": [[3, 0, 2], [-3, 2, 0], [-3, 0, 2]], "nearest_image_Å": 12.3, "means_over_directions_in_r²SCAN": {"optical_permittivity": 4.02, "static_permittivity": 13.1, "mean_longitudinal_optical_phonon_meV": 91}, "masses_of_one_band_and_valley_in_HSE06": {"electron": {"density_of_states": 0.27, "harmonic_mean": 0.27}, "hole": {"density_of_states": 1.3, "harmonic_mean": 1.3}}}, "notes_on_the_results": {"notes_with_values_in_HSE06_unless_they_name_another_method": ["In r²SCAN the level lies outside the gap, so one of the two charges would give up its carrier to a band."]}, "run_times": ["HSE06 relaxation and search for lower electronic states in our DFT code, 3 runs (144 atoms): 23 to 43 s each on one H100.", "HSE06 in our DFT code: both charges' relaxations, the points of both curves, and the searches for lower electronic states (144 atoms): 181 s on one H100.", "HSE06 relaxation of the perfect supercell, and band edges in the primitive cell, in our DFT code (144 atoms): 15 s on one H100.", "HSE06 electron–phonon couplings with the band edges in our DFT code (144 atoms): 144 s on one H100.", "DD-r²SCAN in our DFT code: both charges' relaxations, the points of both curves, and the searches for lower electronic states (144 atoms): 263 s on one H100.", "DD-r²SCAN relaxation of the perfect supercell, and band edges in the primitive cell, in our DFT code (144 atoms): 16 s on one H100.", "HISS in our DFT code: both charges' relaxations, the points of both curves, and the searches for lower electronic states (144 atoms): 284 s on one H100.", "HISS relaxation of the perfect supercell, and band edges in the primitive cell, in our DFT code (144 atoms): 26 s on one H100.", "r²SCAN in our DFT code: both charges' relaxations, the points of both curves, and the searches for lower electronic states (144 atoms): 937 s on 32 vCPUs (AMD EPYC 9755).", "r²SCAN relaxation of the perfect supercell, and band edges in the primitive cell, in our DFT code (144 atoms): 33 s on 32 vCPUs (Intel Xeon)."]}